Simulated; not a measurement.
{"formula": "Ga2O3", "crystal": "α-Ga2O3", "space_group": "R-3c", "property": "how much a point defect lowers the lattice thermal conductivity", "of": {"defect": "a vacancy on O's site", "site": "18e (0.3033, 0, 0.25)", "charge": 2, "unpaired_electrons": 0, "masses_amu": {"O": 16.0}, "1e20_per_cm3_as_percent_of_the_atoms": 0.097}, "series": ["Defects on O's site in α-Ga2O3, at a charge of +2, as scatterers of heat", "A vacancy on O's site in α-Ga2O3, at each charge, as a scatterer of heat", "A vacancy on O's site in different crystals, at a charge of +2, as a scatterer of heat"], "method": {"programs": "VASP 6.6.1 for the forces, phono3py 4.13 for three-phonon scattering and the Boltzmann equation, FourPhonon 1.3 for four-phonon scattering, and our own scripts for the sum over the three lowest branches, isotope scattering (by Tamura's formula), relaxations, force constants and T-matrix", "steps": ["The defect was relaxed in r²SCAN from only 3 starting structures, which ended within 0.01 eV of each other, and the lowest was kept, so a lower structure may have been missed. Its charge and spin were chosen to give a closed shell, and we haven't checked that this charge is the stable one at any Fermi level.", "It was relaxed in r²SCAN in supercells of 80 and 160 sites, and from r²SCAN's structure in HSE06 and in PBEsol in 80, each at that method's own lattice constants, in a uniform background charge. Its distances and stretching constants are given for the large supercell in r²SCAN, and for the small one in the other two.", "In each of those, force constants were calculated for the first neighbours of the vacant site, and for any far-moved or spin-bearing atoms and their neighbours, by moves of ±0.02 Å, with symmetry used for equivalent atoms. In r²SCAN's small supercell that was done for the nearest 16 atoms, out to about the second neighbours, and every method takes the outer ones' part from there. HSE06 and PBEsol take the change from the small supercell to the large one from r²SCAN. Further out, to about 8 Å, the change in the force constants comes from the defect's strain and the pure crystal's third-order constants.", "Each phonon's rate of scattering is the T-matrix's, which holds to all orders for one defect in an endless crystal (after Mingo and others, 2010). It's averaged over the defect's orientations, multiplied by the concentration, and added to the phonon's other rates. A rate that is given for a frequency is a weighted mean over the phonons within about 12% of it, each scaled to it as the fourth power (or within about 20% and as the square, for the pure crystal's). So near a sharp resonance it can be far from the rate at that very frequency. Mass and bonds interfere, so their separate parts don't add up to the whole. A resonance here is a frequency at which one scattering channel's phase shift rises through an odd multiple of π/2, where that channel scatters as strongly as it can. It may be sharp or very broad, and is counted only if the shift goes on by at least 0.1π before it falls back. The shifts are found with the crystal's spectrum smoothed over about 0.2% of its highest frequency, so a resonance that needs a sharper feature of that spectrum, such as a flat band's edge, isn't counted. In 200 tests on coarser grids of frequencies and wavevectors, 96% gave the same result within 3%. In the others the lowest resonance moved by up to 60%, or was found on only one grid.", "The pure crystal was relaxed in each method, at 0 K and with no thermal expansion. HSE06's was relaxed in r²SCAN with the hybrid's change in the forces and stress added, as found in a supercell of 80 atoms.", "Its harmonic force constants come from moving each atom by ±0.02 Å, in r²SCAN in a supercell of 160 atoms. HSE06's and PBEsol's are those, plus the method's own difference from r²SCAN in 80 atoms. Each supercell has one k-point, away from Γ, and a cutoff of 420 eV. The dipoles' long-range part has VASP's Born charges in PBEsol, and the electronic permittivity in r²SCAN from our DFT code. It's multiplied by 1.05 in HSE06 and 0.90 in PBEsol, as fitted to their distant force constants.", "Its third- and fourth-order constants were fitted to the forces in small, randomly shaken supercells, in r²SCAN and in PBEsol. HSE06 has no fit of its own. It takes r²SCAN's, with the third order multiplied by 0.96, the ratio of the two methods' cubic forces in one shaken supercell.", "The conductivity is the lattice's alone, with three-phonon, four-phonon and natural isotope scattering, and is a mean over directions unless one is named. Relaxation times were summed over a mesh of 2,535 wavevectors, except in the three lowest branches, which our own script summed over 6,000 distinct ones that crowd towards Γ. There the three- and four-phonon rates are interpolated, with the three-phonon ones near Γ calculated on meshes two and four times as fine. For longer waves than were calculated, both are taken to fall as the square of the frequency. What the full solution of the Boltzmann equation adds to the relaxation times' result was taken from a mesh of 441 wavevectors, and the tunnelling between branches was added."], "known_error": "This method missed our pass mark against measurements at 300 K. For 11 impurities that give few free carriers, r²SCAN's added thermal resistivity is typically off by a factor of 1.6, either way, where the mark was 1.5. The worst three are off by 2.5 to 3, and the conductivity itself typically by 22%. Of 21 pairs of their samples that differ clearly, 15 are in the right order. A twelfth impurity gave no result. No oxide is in that check. It's much worse for dopants that give free carriers. For five in Si, 3C-SiC and GaN, the measured added resistivity is typically four times r²SCAN's, and can be far more, probably because the carriers' own scattering is left out. So these values aren't those of a crystal with that many free carriers. The change in the force constants is cut off beyond the nearest atoms, in every method alike. Against r²SCAN's own forces for a frozen sound wave, on ten dopants, that put the bonds' part of the scattering off by about 10% in the middle of the acoustic band, and by a typical factor of 1.5 (2.7 at worst) at the lowest frequencies tested, either way. Against published calculations of 12 defects, r²SCAN's added resistivity is within 40% for nine. For three shallow dopants it's about two to four times smaller than theirs, which we haven't explained."}, "results": {"r²SCAN": {"mean_conductivity_at_300_K_without_free_carriers_W_per_m_K": {"pure": 16.2, "1e17 per cm³": 16.2, "1e18 per cm³": 16.2, "1e19 per cm³": 15.9, "1e20 per cm³": 13.9, "1e21 per cm³": 7.99}, "defects_per_cm3_that_lower_it_by": {"a tenth": 6.5e+19, "half": 9.6e+20}, "with_1e20_defects_per_cm3": {"fall_at_300_K_percent": 14, "added_thermal_resistivity_at_300_K_m_K_per_kW": 10, "other_conductivities_W_per_m_K": {"across c, at 300 K": {"pure": 16.4, "with_defects": 14.2}, "along c, at 300 K": {"pure": 15.7, "with_defects": 13.3}, "at 200 K": {"pure": 28.0, "with_defects": 21.7}, "at 400 K": {"pure": 11.6, "with_defects": 10.4}, "at 600 K": {"pure": 7.45, "with_defects": 7.01}, "with boundaries that limit free paths to 20 nm, at 300 K": {"pure": 5.98, "with_defects": 5.39}, "with boundaries that limit free paths to 100 nm, at 300 K": {"pure": 9.24, "with_defects": 7.98}, "with boundaries that limit free paths to 1000 nm, at 300 K": {"pure": 13.1, "with_defects": 11.1}}, "below_which_half_of_the_heat_is_carried_by_relaxation_times_at_300_K": {"frequency_THz": {"pure": 2.6}, "free_path_nm": {"pure": 65}}, "mean_scattering_rates_of_phonons_at_300_K_per_ns": {"1.5 THz": {"by_the_defects": 3.3, "in_the_pure_crystal": 40}, "2 THz": {"by_the_defects": 11, "in_the_pure_crystal": 70}, "3 THz": {"by_the_defects": 57, "in_the_pure_crystal": 180}, "4 THz": {"by_the_defects": 81, "in_the_pure_crystal": 370}, "6 THz": {"by_the_defects": 65, "in_the_pure_crystal": 420}, "8 THz": {"by_the_defects": 130, "in_the_pure_crystal": 850}}}, "lowest_resonance": {"frequency_THz": 7.5}, "the_neighbours_of_the_empty_site": [{"to": "2 Ga", "distance_Å": 2.21}, {"to": "2 Ga", "distance_Å": 2.24}], "O's_neighbours_in_the_pure_crystal": [{"to": "2 Ga", "distance_Å": 1.93, "stretching_constant_eV_per_Å2": 6.8}, {"to": "2 Ga", "distance_Å": 2.07, "stretching_constant_eV_per_Å2": 1.5}]}, "HSE06": {"mean_conductivity_at_300_K_without_free_carriers_W_per_m_K": {"pure": 14.6, "1e17 per cm³": 14.6, "1e18 per cm³": 14.5, "1e19 per cm³": 14.3, "1e20 per cm³": 12.5, "1e21 per cm³": 7.22}, "defects_per_cm3_that_lower_it_by": {"a tenth": 6.5e+19, "half": 9.7e+20}, "with_1e20_defects_per_cm3": {"fall_at_300_K_percent": 14, "added_thermal_resistivity_at_300_K_m_K_per_kW": 11, "other_conductivities_W_per_m_K": {"across c, at 300 K": {"pure": 14.7, "with_defects": 12.7}, "along c, at 300 K": {"pure": 14.4, "with_defects": 12.1}, "at 200 K": {"pure": 24.8, "with_defects": 19.2}, "at 400 K": {"pure": 10.4, "with_defects": 9.4}, "at 600 K": {"pure": 6.83, "with_defects": 6.41}, "with boundaries that limit free paths to 20 nm, at 300 K": {"pure": 5.68, "with_defects": 5.13}, "with boundaries that limit free paths to 100 nm, at 300 K": {"pure": 8.57, "with_defects": 7.41}, "with boundaries that limit free paths to 1000 nm, at 300 K": {"pure": 11.9, "with_defects": 10.1}}, "below_which_half_of_the_heat_is_carried_by_relaxation_times_at_300_K": {"frequency_THz": {"pure": 2.6}, "free_path_nm": {"pure": 58}}, "mean_scattering_rates_of_phonons_at_300_K_per_ns": {"1.5 THz": {"by_the_defects": 4.5, "in_the_pure_crystal": 47}, "2 THz": {"by_the_defects": 16, "in_the_pure_crystal": 82}, "3 THz": {"by_the_defects": 81, "in_the_pure_crystal": 220}, "4 THz": {"by_the_defects": 85, "in_the_pure_crystal": 420}, "6 THz": {"by_the_defects": 69, "in_the_pure_crystal": 470}, "8 THz": {"by_the_defects": 140, "in_the_pure_crystal": 980}}}, "lowest_resonance": {"frequency_THz": 3.3}, "the_neighbours_of_the_empty_site": [{"to": "2 Ga", "distance_Å": 2.23}, {"to": "2 Ga", "distance_Å": 2.25}], "O's_neighbours_in_the_pure_crystal": [{"to": "2 Ga", "distance_Å": 1.92, "stretching_constant_eV_per_Å2": 6.3}, {"to": "2 Ga", "distance_Å": 2.08, "stretching_constant_eV_per_Å2": 1.1}]}, "PBEsol": {"mean_conductivity_at_300_K_without_free_carriers_W_per_m_K": {"pure": 15.1, "1e17 per cm³": 15.1, "1e18 per cm³": 15.1, "1e19 per cm³": 14.8, "1e20 per cm³": 13.0, "1e21 per cm³": 7.43}, "defects_per_cm3_that_lower_it_by": {"a tenth": 6.5e+19, "half": 9.6e+20}, "with_1e20_defects_per_cm3": {"fall_at_300_K_percent": 14, "added_thermal_resistivity_at_300_K_m_K_per_kW": 11, "other_conductivities_W_per_m_K": {"across c, at 300 K": {"pure": 15.4, "with_defects": 13.4}, "along c, at 300 K": {"pure": 14.4, "with_defects": 12.2}, "at 200 K": {"pure": 26.0, "with_defects": 20.1}, "at 400 K": {"pure": 10.8, "with_defects": 9.69}, "at 600 K": {"pure": 6.99, "with_defects": 6.57}, "with boundaries that limit free paths to 20 nm, at 300 K": {"pure": 5.72, "with_defects": 5.16}, "with boundaries that limit free paths to 100 nm, at 300 K": {"pure": 8.75, "with_defects": 7.56}, "with boundaries that limit free paths to 1000 nm, at 300 K": {"pure": 12.3, "with_defects": 10.4}}, "below_which_half_of_the_heat_is_carried_by_relaxation_times_at_300_K": {"frequency_THz": {"pure": 2.5}, "free_path_nm": {"pure": 62}}, "mean_scattering_rates_of_phonons_at_300_K_per_ns": {"1.5 THz": {"by_the_defects": 4.2, "in_the_pure_crystal": 43}, "2 THz": {"by_the_defects": 14, "in_the_pure_crystal": 75}, "3 THz": {"by_the_defects": 68, "in_the_pure_crystal": 200}, "4 THz": {"by_the_defects": 75, "in_the_pure_crystal": 380}, "6 THz": {"by_the_defects": 66, "in_the_pure_crystal": 420}, "8 THz": {"by_the_defects": 130, "in_the_pure_crystal": 940}}}, "lowest_resonance": {"frequency_THz": 3.3}, "the_neighbours_of_the_empty_site": [{"to": "2 Ga", "distance_Å": 2.22}, {"to": "2 Ga", "distance_Å": 2.25}], "O's_neighbours_in_the_pure_crystal": [{"to": "2 Ga", "distance_Å": 1.93, "stretching_constant_eV_per_Å2": 6.1}, {"to": "2 Ga", "distance_Å": 2.08, "stretching_constant_eV_per_Å2": 1.3}]}}, "agreement": "At 300 K, 1e20 of these defects per cm³ lower the mean conductivity by 14% in r²SCAN, 14% in HSE06 and 14% in PBEsol. So the methods agree closely on the added resistivity, whose largest value is 1.12 times the smallest. The lowest resonance is at 7.5 THz in r²SCAN, 3.3 THz in HSE06 and 3.3 THz in PBEsol.", "structure": {"host": {"cell_in_Å": {"r²SCAN": {"a": 4.996, "c": 13.465}, "HSE06": {"a": 4.986, "c": 13.454}, "PBEsol": {"a": 5.004, "c": 13.452}}, "sites_in_r²SCAN": [["Ga", "12c", 0.0, 0.0, 0.1448], ["O", "18e", 0.3033, 0.0, 0.25]], "starting_structure": "a measured one from the Crystallography Open Database"}, "nearby_atoms_in_r²SCAN_in_Å_from_the_empty_site_with_x_along_a_and_y_in_the_plane_of_a_and_b": [["Ga", 1.11, 1.63, -1.0], ["Ga", 1.11, -1.63, 1.0], ["Ga", -1.64, 0.02, -1.53], ["Ga", -1.64, -0.02, 1.53], ["O", -2.19, 1.25, -0.01], ["O", -2.2, -1.25, 0.01], ["O", -0.51, 1.42, -2.18], ["O", -0.51, -1.42, 2.18], ["O", -0.72, -1.5, -2.16], ["O", -0.72, 1.5, 2.16], ["O", 1.72, 0.15, -2.19], ["O", 1.72, -0.15, 2.19], ["O", 0.24, 2.99, -0.02], ["O", 0.24, -2.99, 0.02], ["O", 2.7, -1.32, 0.01], ["O", 2.7, 1.32, -0.01]]}, "notes": {"on all the methods": ["These values are for this defect alone, spread at random, with no clusters or precipitates. The higher concentrations may be far more than the crystal can dissolve.", "A charged defect comes with free carriers or with other defects that balance its charge, and their own scattering is left out, as is any heat that carriers conduct. For a shallow dopant, the free carriers can scatter more than the dopant does.", "The charge's pull on the ions is included only within the supercell. In 16 tests in r²SCAN, carrying it on to 11 Å by Coulomb's law typically raised the added resistivity by about 10% (from −4 to +21%), so it's probably a little low here, unless other charges screen that pull. The rates at the lowest frequencies typically rose by half, and at most nearly threefold, while some others fell. In 56 more tests it moved the lowest resonance by over 10% in about a tenth, and at most by a factor of two.", "Spin–orbit coupling is left out.", "In r²SCAN, the added resistivity at 1e20 per cm³ changes by 1.3% without the finest mesh of wavevectors, by relaxation times, and by 19% if the second neighbours' own force constants come from the strain alone. So the change in the bonds reaches far, and some of it probably lies beyond the atoms that were moved.", "One of the pure crystal's shear moduli can be found from its long waves in two ways, which elasticity requires to agree. As speeds of sound, they differ by 13% in r²SCAN, probably from errors in the supercell's most distant force constants. ", "The pure crystal's own force constants and scattering rates were calculated once beforehand, in 842 core-hours, which the runs below leave out.", "VASP prints its BRMIX warning once in a charged cell's first, rough run, since that starts from neutral atoms' density. That one is harmless."]}, "run_times": ["r²SCAN relaxation in VASP, 5 runs (79 atoms): 163 to 1,627 s each on 16 vCPUs (AMD EPYC, Intel Xeon).", "r²SCAN force constants in VASP, 2 runs (79 atoms): 4,032 to 4,131 s each on 16 vCPUs (AMD EPYC).", "the change in the force constants, and the supercell's stability, 4 runs: 2 s each on 4 vCPUs (AMD EPYC, Intel Xeon).", "r²SCAN relaxation in VASP, 2 runs (159 atoms): 915 to 2,160 s each on 32 vCPUs (Intel Xeon).", "r²SCAN force constants in VASP, 2 runs (159 atoms): 2,099 to 2,683 s each on 32 vCPUs (Intel Xeon).", "the T-matrix, and the Boltzmann equation in phono3py, 3 runs: 164 to 270 s each on 16 vCPUs (AMD EPYC, Intel Xeon).", "the scattering's phase shifts, for any resonances, 3 runs: 57 to 75 s each on 16 vCPUs (AMD EPYC).", "HSE06 relaxation in VASP (79 atoms): 1,083 s on 32 vCPUs (AMD EPYC).", "HSE06 force constants in VASP, 2 runs (79 atoms): 2,263 to 2,538 s each on 32 vCPUs (AMD EPYC, Intel Xeon).", "PBEsol relaxation in VASP (79 atoms): 189 s on 16 vCPUs (Intel Xeon).", "PBEsol force constants in VASP (79 atoms): 731 s on 16 vCPUs (Intel Xeon)."]}